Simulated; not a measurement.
{"series": "The ions of SeH₂₋ₙPhₙ, in the gas", "what_changes": "the number of H ligands that Ph replaces, n", "about": "These values are gathered from the members' own records, and the series may have further members that aren't given here. A pair of members is compared in the methods that have both. The methods disagree on it if two put it in opposite orders, each by more than any stated margin, and it's otherwise too close to tell if one is within that margin. Signs are counted likewise. A percentage is null where the mean size is within the margin. Agreement between methods doesn't show that they're right.", "quantities": [{"quantity": "the vertical ionisation energy, in eV", "methods_and_checks": ["Single points in PySCF, in a triple-zeta basis with diffuse functions (quadruple zeta for CCSD(T)), on ωB97X-D3(BJ) structures, with a shared spin–orbit shift and, unless the value is vertical, zero-point energy. A member may never have been made. The check that follows covers only the members that are marked as within it. On 58 measured vertical ionisation energies of main-group molecules (all closed-shell, and mostly halides, hydrides and organics), ωB97M-V is off by a mean of 0.14 eV (1.3%), which passes the limit of 3% that was set beforehand, as do its trends."], "members": [{"member": "H2Se", "note": "It's within the check.", "ωB97M-V": 9.75, "PBE0-D3(BJ)": 9.75, "r²SCAN-D4": 9.76, "B2GP-PLYP-D3(BJ)": 9.72, "CCSD(T)": 9.8}, {"member": "SeHPh", "ωB97M-V": 8.19, "PBE0-D3(BJ)": 8.04, "r²SCAN-D4": 7.98, "B2GP-PLYP-D3(BJ)": 8.16, "CCSD(T)": 8.27}, {"member": "SePh2", "ωB97M-V": 7.72, "PBE0-D3(BJ)": 7.52, "r²SCAN-D4": 7.43, "B2GP-PLYP-D3(BJ)": 7.67}], "agreement": {"margin": 0.05, "all methods": {"on_each_member's_sign": {"agree": 3, "disagree": 0}, "on_each_pair's_order": {"agree": 3, "disagree": 0}}, "PBE0-D3(BJ) against ωB97M-V": {"on_each_member's_sign": {"agree": 3, "disagree": 0}, "on_each_pair's_order": {"agree": 3, "disagree": 0}, "mean_difference": -0.117, "mean_absolute_difference_as_percent_of_the_mean_size": 1.4, "mean_absolute_difference_in_changes_between_members_as_percent_of_their_mean_size": 9.9}, "r²SCAN-D4 against ωB97M-V": {"on_each_member's_sign": {"agree": 3, "disagree": 0}, "on_each_pair's_order": {"agree": 3, "disagree": 0}, "mean_difference": -0.163, "mean_absolute_difference_as_percent_of_the_mean_size": 2.0, "mean_absolute_difference_in_changes_between_members_as_percent_of_their_mean_size": 14.8}, "B2GP-PLYP-D3(BJ) against ωB97M-V": {"on_each_member's_sign": {"agree": 3, "disagree": 0}, "on_each_pair's_order": {"agree": 3, "disagree": 0}, "mean_difference": -0.0367, "mean_absolute_difference_as_percent_of_the_mean_size": 0.4, "mean_absolute_difference_in_changes_between_members_as_percent_of_their_mean_size": 1.0}, "CCSD(T) against ωB97M-V": {"on_each_member's_sign": {"agree": 2, "disagree": 0}, "on_each_pair's_order": {"agree": 1, "disagree": 0}, "mean_difference": 0.065, "mean_absolute_difference_as_percent_of_the_mean_size": 0.7, "mean_absolute_difference_in_changes_between_members_as_percent_of_their_mean_size": 1.9}}}, {"quantity": "the adiabatic ionisation energy, in eV", "methods_and_checks": ["Single points in PySCF, in a triple-zeta basis with diffuse functions (quadruple zeta for CCSD(T)), on ωB97X-D3(BJ) structures, with a shared spin–orbit shift and, unless the value is vertical, zero-point energy. A member may never have been made. Each ion has the lowest form that any start reached. Other isomers weren't searched for, and may lie lower. The check that follows covers only the members that are marked as within it. On 34 measured adiabatic ionisation energies of main-group molecules (mostly small hydrides, halides and alkyls, and none of Ga, In, Sn or Zn), ωB97M-V is off by a mean of 0.16 eV (1.6%), which passes the limit of 3% that was set beforehand, as do its trends."], "members": [{"member": "H2Se", "ωB97M-V": 9.74, "PBE0-D3(BJ)": 9.73, "r²SCAN-D4": 9.74, "B2GP-PLYP-D3(BJ)": 9.71, "CCSD(T)": 9.78}, {"member": "SeHPh", "ωB97M-V": 8.1, "PBE0-D3(BJ)": 7.98, "r²SCAN-D4": 7.93, "B2GP-PLYP-D3(BJ)": 8.11, "CCSD(T)": 8.2}, {"member": "SePh2", "ωB97M-V": 7.56, "PBE0-D3(BJ)": 7.36, "r²SCAN-D4": 7.28, "B2GP-PLYP-D3(BJ)": 7.54}], "agreement": {"margin": 0.05, "all methods": {"on_each_member's_sign": {"agree": 3, "disagree": 0}, "on_each_pair's_order": {"agree": 3, "disagree": 0}}, "PBE0-D3(BJ) against ωB97M-V": {"on_each_member's_sign": {"agree": 3, "disagree": 0}, "on_each_pair's_order": {"agree": 3, "disagree": 0}, "mean_difference": -0.11, "mean_absolute_difference_as_percent_of_the_mean_size": 1.3, "mean_absolute_difference_in_changes_between_members_as_percent_of_their_mean_size": 8.7}, "r²SCAN-D4 against ωB97M-V": {"on_each_member's_sign": {"agree": 3, "disagree": 0}, "on_each_pair's_order": {"agree": 3, "disagree": 0}, "mean_difference": -0.15, "mean_absolute_difference_as_percent_of_the_mean_size": 1.8, "mean_absolute_difference_in_changes_between_members_as_percent_of_their_mean_size": 12.8}, "B2GP-PLYP-D3(BJ) against ωB97M-V": {"on_each_member's_sign": {"agree": 3, "disagree": 0}, "on_each_pair's_order": {"agree": 3, "disagree": 0}, "mean_difference": -0.0133, "mean_absolute_difference_as_percent_of_the_mean_size": 0.2, "mean_absolute_difference_in_changes_between_members_as_percent_of_their_mean_size": 1.8}, "CCSD(T) against ωB97M-V": {"on_each_member's_sign": {"agree": 2, "disagree": 0}, "on_each_pair's_order": {"agree": 1, "disagree": 0}, "mean_difference": 0.07, "mean_absolute_difference_as_percent_of_the_mean_size": 0.8, "mean_absolute_difference_in_changes_between_members_as_percent_of_their_mean_size": 3.7}}}, {"quantity": "the peak of the total cross section for ionisation by electrons, in Å²", "methods_and_checks": ["The binary-encounter-Bethe (BEB) model, on PySCF's Hartree–Fock orbitals with its threshold moved to DFT's ionisation energy, or on G₀W₀'s levels from ωB97X-D3(BJ). Both have core potentials beyond Ne. On 13 measured peak cross sections of main-group molecules (etchants, CO2 and halides of Si, Ga, Ge and Sn), BEB on Hartree–Fock's levels is off by a mean of 1.54 Å² (20.6%), and it misses the limits that were set beforehand (20% in values, 50% in their differences, and 85% of those with the right sign). On those 13, BEB on G₀W₀'s levels is off by 22.7%, and misses the limits too. On 7 more (alcohols, oxides of nitrogen and C2H2), which are too few to judge, the two are off by 12.5% and 20.6%, or 16.1% and 19.5% with a rough value for SiMe4."], "members": [{"member": "H2Se", "BEB on Hartree–Fock's levels": 5.14, "BEB on G₀W₀'s levels": 5.34}, {"member": "SeHPh", "BEB on Hartree–Fock's levels": 16.8, "BEB on G₀W₀'s levels": 18.8}, {"member": "SePh2", "BEB on Hartree–Fock's levels": 28.9, "BEB on G₀W₀'s levels": 32.7}], "agreement": {"BEB on G₀W₀'s levels against BEB on Hartree–Fock's levels": {"on_each_member's_sign": {"agree": 3, "disagree": 0}, "on_each_pair's_order": {"agree": 3, "disagree": 0}, "mean_difference": 2.0, "mean_absolute_difference_as_percent_of_the_mean_size": 11.8, "mean_absolute_difference_in_changes_between_members_as_percent_of_their_mean_size": 15.2}}}, {"quantity": "the mean static electronic polarisability, in Å³", "methods_and_checks": ["ωB97M-V without its VV10 term, in PySCF, with all electrons in x2c-TZVPPall and diffuse functions. The polarisability is the electronic part alone, from the dipole in small static fields. The check that follows covers only the members that are marked as within it. On 16 measured polarisabilities (of hydrides, halides, three metallocenes and OsO4), ωB97M-V is off by a mean of 0.31 Å³ (3.6%), which passes the limit of 6% that was set beforehand, as do its trends."], "members": [{"member": "H2Se", "ωB97M-V": 4.64}, {"member": "SeHPh", "ωB97M-V": 14.9}, {"member": "SePh2", "ωB97M-V": 25.3}]}]}